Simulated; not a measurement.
{"formula": "W2RuB2", "space_group": "Immm", "property": "orbital make-up of the electronic states", "method": {"name": "r²SCAN, with Löwdin's projections of the states", "program": "our DFT code", "known_error": "In our tests on 61 crystals, our DFT code and VASP agreed within 0.05 eV on a centre and 1 point on a share nine times in ten, but another choice of orbitals often changes a share by 10 to 60% of itself, and typically moves a centre by 0.1 eV, or by 0.3 for an early metal's d and 0.7 for a metal's p."}, "notes": ["Our DFT code projects the states on free atoms' orbitals, made orthogonal by Löwdin's method, and our own script averages over energy, so counts and shares are approximate.", "A shell's centre is the mean energy of the middle 80% of its filled states, over all its element's atoms, and its marks are the means around their 10% and 90% points. Its count includes its share of the bonds, so a formally empty shell has one too.", "Energies are from the Fermi level, and states are counted down to −12 eV, or −17 for W 5d and B 2p. A shell may have gaps between its marks, so its centre is a mean and needn't be a level. Weight in a distant band can pull a mark far out, and the centre too.", "Densities of states are of both spins, and are converged to about 5%, except beside narrow peaks and in dips. Those at the Fermi level are averaged over about 0.1 eV, so beside a steep edge they take in its tail.", "The rest of the states lies in shells that aren't named, such as most elements' outer s, or in no orbital, as between the atoms. Most metals' empty p shells aren't projected on, so their neighbours' counts and shares take in part of that weight.", "These states are calculated without spin–orbit coupling, which would split W 5d."], "caution": "The crystal's structure or ground state is in some doubt; see the notes after the results.", "structure": {"cell": {"a": 3.118, "b": 4.808, "c": 7.432}, "sites": [["W", "4i", 0, 0, 0.304], ["Ru", "2b", 0, 0.5, 0.5], ["B", "4g", 0, 0.3154, 0]], "relaxed_in": "r²SCAN", "starting_structure": "a calculated one from the Alexandria database"}, "values": {"filled_shells": {"W 5d": {"electrons_per_atom": 4.8, "centre_eV": -3.7, "lower_mark_eV": -7.6, "upper_mark_eV": -0.9}, "Ru 4d": {"electrons_per_atom": 7.2, "centre_eV": -3.81, "lower_mark_eV": -6.9, "upper_mark_eV": -0.8}, "B 2p": {"electrons_per_atom": 2.5, "centre_eV": -5.4, "lower_mark_eV": -9.0, "upper_mark_eV": -2.3}}, "states_at_the_fermi_level_per_eV_per_atom": 0.36, "mean_states_per_eV_per_atom_in_ranges_from_the_fermi_level": {"−1.5 to 0 eV": 0.47, "−0.3 to 0 eV": 0.39, "0 to 0.3 eV": 0.36, "0 to 1.5 eV": 0.46}, "shares_at_the_fermi_level_percent": {"W 5d": 53, "Ru 4d": 35, "B 2p": 8, "the rest": 4}, "states_at_the_fermi_level_per_eV_per_atom_of_its_element": {"W 5d": 0.47, "Ru 4d": 0.64, "B 2p": 0.075}}, "ground_state": {"method": "r²SCAN", "program": "our DFT code", "energy_above_hull_meV_per_atom": 18, "magnetic_order": "antiferromagnetic"}, "notes_on_the_results": {"notes": ["Within 1.5 eV of the Fermi level the density of states, per eV and atom and averaged over about 0.1 eV, is highest (0.62) at −1.40 eV. Within 1.5 eV of the Fermi level it is lowest (0.35) at −0.80 eV.", "The remaining notes are on the crystal's structure and ground state.", "The crystal lies 18 meV per atom above another structure of this formula, one built by analogy with a form of Mo₂RuB₂, in space group Pnnm.", "DFT often gives a metal weak moments that the real one lacks, so this one's may not be real."]}, "run_times": {"this_property": ["Our DFT code, r²SCAN single point with density of states (10 atoms, 12×12×12 k-mesh, 23×23×23 k-mesh for the density of states, spin-polarised): 2.9 min on 16 vCPUs (AMD EPYC)."]}}